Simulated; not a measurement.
{"formula": "CaPbF6", "space_group": "Fm-3m", "property": "electronic permittivity and Born charges", "method": {"name": "HSE06 perturbation theory, with the ions held, on the structure from r²SCAN", "program": "dft", "known_error": "In our tests of HSE06 on 19 crystals without moments, the electronic permittivity was typically 2% from the measured one, and at worst 35% too low."}, "notes": ["The indices and the reflectance, at normal incidence, hold well below the gap and above the vibrations, and the polarisability is by Clausius and Mossotti's relation.", "Tensors have x along a and y in the plane of a and b, and a Born tensor is that of the atom at its site's listed position, with a row for each direction of the field.", "The values leave out spin–orbit coupling.", "The remaining notes are on the crystal's structure and ground state.", "The gap of a halide in r²SCAN is typically 25 to 35% too narrow, by our tests."], "caution": "Some of these results are doubtful; see the notes after them.", "structure": {"cell": {"a": 8.622}, "sites": [["Ca", "4a", 0, 0, 0], ["Pb", "4b", 0.5, 0.5, 0.5], ["F", "24e", 0.2603, 0, 0]], "relaxed_in": "r²SCAN", "starting_structure": "a calculated one from the Materials Project"}, "values": {"electronic_permittivity": 1.91, "refractive_index": 1.38, "principal_refractive_indices": [1.381, 1.381, 1.381], "birefringence": 0.0, "reflectance_below_the_gap": 0.026, "electronic_polarisability_Å3_per_formula_unit": 8.89, "electronic_permittivity_tensor": [[1.91, 0, 0], [0, 1.91, 0], [0, 0, 1.91]], "born_charges_e": [{"site": "Ca", "mean": 2.63}, {"site": "Pb", "mean": 3.72}, {"site": "F", "mean": -1.06, "tensor": [[-1.89, 0, 0], [0, -0.64, 0], [0, 0, -0.64]]}]}, "ground_state": {"method": "r²SCAN", "program": "dft", "energy_above_hull_meV_per_atom": 8, "magnetic_order": "none"}, "notes_on_the_results": {"notes": ["The structure's stability wasn't tested in HSE06. In r²SCAN a vibration at Γ is imaginary, at 30i cm⁻¹."]}, "run_times": {"this_property": ["HSE06 single point (8 atoms, 16 k-points): 6 s on 16 vCPUs (AMD EPYC).", "HSE06 DFPT permittivity and Born charges with their ground state (8 atoms, 16 k-points, further k-points of its own for the field's response): 20 s on 16 vCPUs (AMD EPYC).", "Together these used 6.9 vCPU-minutes."]}}